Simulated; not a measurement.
{"formula": "SrVMoO6", "space_group": "P1", "property": "a calculation that gave no result", "of": {"calculation": "magnetocrystalline anisotropy", "settings": {"functional": "r2SCAN", "self-consistent": false}}, "method": {"name": "magnetocrystalline anisotropy, for the crystal as relaxed in r²SCAN+U (U = 1 eV on V and 2.7 eV on Mo)", "program": "dft"}, "notes": ["The remaining notes are on the crystal's structure and ground state.", "r²SCAN+U can choose the wrong magnetic order, or give one to a crystal that really has none.", "A U can give moments to a compound with one d electron that really has none, as it does the metal SrVO₃, and VO₂, whose ions really pair."], "caution": "The crystal's structure or ground state is in some doubt; see the notes after the results.", "structure": {"cell": {"a": 5.067, "b": 5.121, "c": 5.338, "alpha": 90.75, "beta": 91.43, "gamma": 118.07}, "sites": [["Sr", "1a", 0, 0, 0], ["V", "1a", 0.3291, 0.6701, 0.4457], ["Mo", "1a", 0.6563, 0.317, 0.5235], ["O", "1a", 0.0035, 0.3673, 0.678], ["O", "1a", 0.0034, 0.6081, 0.284], ["O", "1a", 0.3802, 0.0017, 0.6888], ["O", "1a", 0.4078, 0.3837, 0.2757], ["O", "1a", 0.6221, 0.6167, 0.6872], ["O", "1a", 0.6173, -0.0036, 0.2845]], "relaxed_in": "r²SCAN+U (U = 1 eV on V and 2.7 eV on Mo)", "starting_structure": "a calculated one from the Alexandria database"}, "ground_state": {"method": "r²SCAN+U", "program": "dft", "energy_above_hull_meV_per_atom": 94, "magnetic_order": "ferromagnetic", "kind_of_order_is_decided_in_this_method": false}, "notes_on_the_results": {"notes": ["The anisotropy is not settled, since second variation couldn't be solved, and self-consistent runs alone aren't made for an order of so low a symmetry. The finest k-mesh has 140 points, with a smearing of 0.05 eV.", "The remaining notes are on the crystal's structure and ground state.", "The magnetic order is undecided, since the lowest states are too close to rank with confidence."]}, "run_times": {"this_calculation": ["r²SCAN single point with force-theorem magnetic anisotropy, stopped by an error (9 atoms, 90 k-points, spin-polarised): 30 s on 16 vCPUs (AMD EPYC).", "r²SCAN single point, 2 runs (9 atoms, spin-polarised): 38 s (90 k-points) and 58 s (140 k-points) on 4 vCPUs (AMD EPYC).", "pymatgen, Ewald sums of magnetic dipoles: 1 s on 4 vCPUs (AMD EPYC).", "Together these used 14 vCPU-minutes."]}}